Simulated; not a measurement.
{"formula": "Sr2GeO4", "space_group": "Fddd", "property": "band gap", "method": {"name": "HSE06, without phonons or spin–orbit coupling, but for the values that name the coupling", "program": "dft"}, "notes": ["HSE06's band edges were sought on its k-mesh, at points where the ground state's bands lie at or near their edges, and where its own levels pointed to a narrower gap. So a place that symmetry doesn't fix is usually taken from those bands, and is only rough.", "Coordinates of k are in the reciprocal axes of the conventional cell."], "structure": {"origin_choice": 2, "cell": {"a": 6.574, "b": 10.463, "c": 13.05}, "sites": [["Sr", "16f", 0.125, 0.439, 0.125], ["Ge", "8a", 0.125, 0.125, 0.125], ["O", "32h", 0.0327, 0.2689, 0.4441]], "relaxed_in": "r²SCAN", "starting_structure": "a calculated one from the Alexandria database"}, "values": {"band_gap_eV": 5.23, "gap_type": "indirect", "valence_top_at": "near k = (0, 0.62, 0)", "conduction_bottom_at": "Γ", "least_direct_gap_eV": 5.35, "least_direct_gap_at": "Γ", "band_gap_with_spin_orbit_eV": 5.23}, "ground_state": {"method": "r²SCAN", "program": "dft", "energy_above_hull_meV_per_atom": 22, "band_gap_eV": 4.17, "magnetic_order": "none"}, "notes_on_the_results": {"notes": ["Spin–orbit coupling doesn't change the gap in r²SCAN on this structure, and so is taken not to change HSE06's.", "The remaining notes are on the crystal's structure and ground state.", "The crystal lies 22 meV per atom above another structure of this formula, one from the Materials Project in space group Pna2_1."], "on_the_method": {"known_error": "In our tests on crystals other than halides to which it gave 4 to 6 eV, HSE06 missed 14 measured band gaps by 0.4 eV on average, nearly always too narrow, and 28 edges of absorption by as much, either way."}}, "run_times": {"this_property": ["HSE06 single point with band energies (14 atoms, 3×3×3 k-mesh, bands at 6 k-points): 11 s on 16 vCPUs (AMD EPYC).", "r²SCAN+SOC single point with band energies (14 atoms, 45 k-points, with a search for the band edges over many further k-points): 13 s on 16 vCPUs (AMD EPYC).", "Together these used 6.4 vCPU-minutes.", "Of these, the runs added for a study of the band edges with spin–orbit coupling (methods run: r²SCAN+SOC) used 3.5 vCPU-minutes.", "A calculation may also rest on runs that weren't added for it."]}}